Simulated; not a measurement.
{"formula": "NaAg2MnBr6", "space_group": "R3", "property": "plasma frequency and Fermi velocity", "method": {"name": "r²SCAN+U+rVV10 (U = 1.7 eV on Mn)", "program": "The DFT code and BoltzTraP2 26.3.1", "known_error": "In our tests on 28 metals, its plasma frequencies missed the measured ones by 13% in the median and were mostly too high, most of all in the magnets Fe and FeSn, at 1.7 and 2.6 times the measured."}, "notes": ["BoltzTraP2 interpolated the bands from 452 irreducible k-points. The sums over the Fermi surface are at 300 K, without spin–orbit coupling. The plasma frequency is Drude's, unscreened. All electrons are taken to have one mean free path λ, which isn't calculated. Correlations that make electrons heavier are left out.", "These figures depend on the U, and this method can leave a real Mott insulator metallic.", "These are the figures of the magnetic order that is given, and can change much with that order.", "The remaining notes are on the crystal's structure and ground state.", "r²SCAN+U+rVV10 can choose the wrong magnetic order, or give one to a crystal that really has none."], "caution": "The crystal's structure or ground state is in some doubt; see the notes after the results.", "values": {"plasma_frequency_eV": 1.63, "rms_fermi_velocity_1e5_m_per_s": 2.23, "resistivity_times_mean_free_path_1e-16_ohm_m2": 43.2, "lowest_plasma_frequency_eV": 1.52, "highest_plasma_frequency_eV": 1.82, "resistivity_times_mean_free_path_along_best_axis_1e-16_ohm_m2": 37.6, "resistivity_times_mean_free_path_along_worst_axis_1e-16_ohm_m2": 46.7, "spin_polarisation_of_current_percent": 19}, "structure": {"cell": {"a": 6.917, "c": 19.168}, "sites": [["Na", "3a", 0, 0, 0], ["Ag", "3a", 0, 0, 0.1846], ["Ag", "3a", 0, 0, 0.6927], ["Mn", "3a", 0, 0, 0.508], ["Br", "9b", 0.0013, 0.3405, 0.7683], ["Br", "9b", 0.0408, 0.6919, 0.2635]], "relaxed_in": "r²SCAN+U+rVV10 (U = 1.7 eV on Mn)", "starting_structure": "a calculated one from the Alexandria database"}, "ground_state": {"method": "r²SCAN+U+rVV10", "program": "dft", "energy_above_hull_meV_per_atom": 31, "magnetic_order": "ferromagnetic", "kind_of_order_is_decided_in_this_method": false}, "notes_on_the_results": {"notes": ["The plasma frequency is 1.52 eV in the ab plane and 1.82 along c, with a root mean square of 1.63.", "The resistivity times λ is 46.7 × 10⁻¹⁶ Ω m² in the ab plane and 37.6 along c, with a harmonic mean of 43.2.", "The mean plasma frequency is 1.26 eV for the majority spin and 1.03 eV for the minority spin, which add in squares. In these sums the two spins have 0.30 and 0.24 states per eV and atom, with root-mean-square velocities of 2.32 and 2.11 × 10⁵ m/s. With one relaxation time, the current's spin polarisation is 19%, in favour of the majority spin.", "The remaining notes are on the crystal's structure and ground state.", "The crystal's relaxation began in space group P1 with 10 atoms in the primitive cell, and ended within 0.03 Å of the higher symmetry of space group R3.", "The magnetic order is undecided, since the lowest states are too close to rank with confidence.", "The crystal comes out as a metal with its U, which suits insulators: a U favours moments, and an order of charges or orbitals that would open a gap can be missed."]}, "run_times": {"this_property": ["r²SCAN+U+rVV10 single point with band energies, 3 runs (10 atoms, 392 k-points, spin-polarised): from 83 s (bands at 320 k-points) to 2.6 min (bands at 452 k-points) on 16 vCPUs (Intel Xeon), summing to 6.3 min.", "BoltzTraP2, band interpolation and Boltzmann transport, 2 runs (10 atoms, 5 bands): 3 s (148 irreducible k-points) and 3 s (452 irreducible k-points) on 4 vCPUs (AMD EPYC).", "Together these used 1.7 vCPU-hours."]}}